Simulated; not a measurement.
{"formula": "Sc6IrSn2", "space_group": "P-62m", "property": "plasma frequency and Fermi velocity", "method": {"name": "r²SCAN", "program": "The DFT code and BoltzTraP2 26.3.1", "known_error": "In our tests on 28 metals, its plasma frequencies missed the measured ones by 13% in the median and were mostly too high, most of all in the magnets Fe and FeSn, at 1.7 and 2.6 times the measured."}, "notes": ["BoltzTraP2 interpolated the bands from 108 irreducible k-points. The sums over the Fermi surface are at 300 K, without spin–orbit coupling. The plasma frequency is Drude's, unscreened. All electrons are taken to have one mean free path λ, which isn't calculated. Correlations that make electrons heavier are left out.", "These are the figures of the magnetic order that is given, and can change much with that order."], "caution": "The crystal's structure or ground state is in some doubt; see the notes after the results.", "values": {"plasma_frequency_eV": 2.38, "rms_fermi_velocity_1e5_m_per_s": 2.68, "resistivity_times_mean_free_path_1e-16_ohm_m2": 26.1, "lowest_plasma_frequency_eV": 1.57, "highest_plasma_frequency_eV": 3.48, "resistivity_times_mean_free_path_along_best_axis_1e-16_ohm_m2": 13.7, "resistivity_times_mean_free_path_along_worst_axis_1e-16_ohm_m2": 47.5, "spin_polarisation_of_current_percent": 5}, "structure": {"cell": {"a": 7.821, "c": 3.836}, "sites": [["Sc", "3f", 0.392, 0, 0], ["Sc", "3g", 0.7588, 0, 0.5], ["Ir", "1a", 0, 0, 0], ["Sn", "2d", "1/3", "2/3", 0.5]], "relaxed_in": "r²SCAN", "starting_structure": "a calculated one from the Alexandria database"}, "ground_state": {"method": "r²SCAN", "program": "dft", "energy_above_hull_meV_per_atom": 37, "magnetic_order": "ferromagnetic"}, "notes_on_the_results": {"notes": ["The plasma frequency is 1.57 eV in the ab plane and 3.48 along c, with a root mean square of 2.38.", "The resistivity times λ is 47.5 × 10⁻¹⁶ Ω m² in the ab plane and 13.7 along c, with a harmonic mean of 26.1.", "The mean plasma frequency is 1.72 eV for the majority spin and 1.64 eV for the minority spin, which add in squares. In these sums the two spins have 0.51 and 0.17 states per eV and atom, with root-mean-square velocities of 2.25 and 3.65 × 10⁵ m/s. With one relaxation time, the current's spin polarisation is 5%, in favour of the majority spin.", "The remaining notes are on the crystal's structure and ground state.", "DFT often gives a metal weak moments that the real one lacks, so this one's may not be real."]}, "run_times": {"this_property": ["r²SCAN single point with band energies, 3 runs (9 atoms, 624 k-points, spin-polarised): from 30 s (bands at 49 k-points) to 53 s (bands at 320 k-points) on 16 vCPUs (AMD EPYC), summing to 2.0 min.", "BoltzTraP2, band interpolation and Boltzmann transport, 2 runs (9 atoms): 4 s (15 bands, 49 irreducible k-points) and 4 s (16 bands, 108 irreducible k-points) on 4 vCPUs (AMD EPYC).", "Together these used 33 vCPU-minutes."]}}